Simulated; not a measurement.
{"formula": "NaSrP3O9", "space_group": "P-1", "property": "relaxed structure and formation energy", "method": {"name": "r²SCAN", "program": "dft", "known_error": "On oxides and halides in our tests, it missed measured formation enthalpies by 0.07 eV per atom and volumes by 1% on average. Its competing phases and elements may have used one too. Put on one zero, their energies agreed within 0.13 meV per atom in nine of ten, but about one magnetic run in fifty ended in another state."}, "notes": ["A learned potential took the relaxation's first steps, and DFT finished it. No distortion of lower symmetry was looked for, except any that an order of spins or orbitals brings, so the crystal may be unstable against one.", "The hull is built from a list of measured and predicted phases of these elements, in the same method. Most of those were relaxed by a learned potential and then loosely by DFT, which in a few left the potential's cell as it was.", "A label such as P1 counts that element's sites, in the structure's order.", "The formation energy is relative to bcc Na, fcc Sr (ferromagnetic in r²SCAN, unlike the real metal; the moments lower that metal by about 8 meV per Sr atom), black P (measured enthalpies usually start from red P or else from white P, which lies higher) and O₂ molecules.", "Our list of phases has no other structure of this formula, so none was compared.", "The gap in r²SCAN is typically 20 to 30% too narrow, by our tests."], "values": {"formation_energy_eV_per_atom": -2.627, "energy_above_hull_meV_per_atom": 0, "cohesive_energy_eV_per_atom": 5.38, "band_gap_eV": 6.32, "gap_is_direct": false, "least_direct_gap_eV": 6.36, "density_g_per_cm3": 3.13, "volume_Å3_per_atom": 13.16, "magnetic_order": "none", "dimensions_of_bonding": 3, "is_polar": false, "nearest_neighbours_Å": {"P–O": 1.48, "Na–O": 2.26, "Sr–O": 2.46}, "neighbours": {"Na": "6 O at 2.26 to 2.75 Å [1 more O at 3.26 Å]", "Sr": "8 O at 2.46 to 2.77 Å [1 more O at 3.41 Å]", "P1, P2 and P3": "4 O at 1.48 to 1.62 Å", "O1, O4 and O9": "2 P at 1.58 to 1.62 Å (126 to 138° apart)", "O2": "1 P at 1.50 Å, 2 Na at 2.33 and 2.75 Å and 1 Sr at 2.63 Å", "O3, O5 and O6": "1 P at 1.48 to 1.49 Å, 1 Na at 2.26 to 2.39 Å and 1 Sr at 2.54 to 2.58 Å", "O7": "1 P at 1.50 Å, 1 Na at 2.54 Å and 2 Sr at 2.63 and 2.72 Å", "O8": "1 P at 1.49 Å and 2 Sr at 2.46 and 2.77 Å"}, "shortest_distances_of_other_pairs_Å": {"Na–Na": 3.32, "Na–Sr": 3.4}, "lowest_mixture_of_other_formulas": [{"formula": "Na2SrP4O12", "space_group": "P4/nbm", "share_of_atoms": 0.679, "formation_energy_eV_per_atom": -2.573, "structure_is_from": "the Materials Project"}, {"formula": "SrP2O6", "space_group": "P2_1/c", "share_of_atoms": 0.321, "formation_energy_eV_per_atom": -2.736, "structure_is_from": "the Materials Project"}], "energy_above_that_mixture_meV_per_atom": -2}, "structure": {"cell": {"a": 6.826, "b": 7.158, "c": 7.733, "alpha": 83.95, "beta": 80.48, "gamma": 82.96}, "sites": [["Na", "2i", 0.0354, 0.1299, 0.1555], ["Sr", "2i", 0.4888, 0.769, 0.857], ["P", "2i", 0.1032, 0.6186, 0.2232], ["P", "2i", 0.2975, 0.8356, 0.4442], ["P", "2i", 0.3342, 0.2886, 0.7715], ["O", "2i", 0.1315, 0.3539, 0.6992], ["O", "2i", 0.147, 0.7642, 0.0726], ["O", "2i", 0.1615, 0.4152, 0.2], ["O", "2i", 0.1894, 0.6683, 0.3918], ["O", "2i", 0.2462, 0.8437, 0.6377], ["O", "2i", 0.2699, 0.0087, 0.3228], ["O", "2i", 0.3196, 0.1148, 0.8983], ["O", "2i", 0.416, 0.4436, 0.8423], ["O", "2i", 0.4683, 0.2444, 0.5868]], "relaxed_in": "r²SCAN", "before_relaxation": {"source": "a calculated one from the Materials Project", "space_group": "P-1", "cell": {"a": 6.906, "b": 7.258, "c": 7.845, "alpha": 83.83, "beta": 80.51, "gamma": 82.77}, "sites": [["Na", "2i", 0.0344, 0.1313, 0.1577], ["Sr", "2i", 0.4888, 0.7676, 0.8569], ["P", "2i", 0.1029, 0.6201, 0.2248], ["P", "2i", 0.2987, 0.8356, 0.4433], ["P", "2i", 0.334, 0.2892, 0.7716], ["O", "2i", 0.1315, 0.3527, 0.6987], ["O", "2i", 0.1468, 0.764, 0.074], ["O", "2i", 0.1626, 0.4175, 0.2039], ["O", "2i", 0.1875, 0.6709, 0.3927], ["O", "2i", 0.2491, 0.8426, 0.6359], ["O", "2i", 0.2718, 0.0087, 0.3231], ["O", "2i", 0.3212, 0.1154, 0.8971], ["O", "2i", 0.412, 0.4447, 0.8424], ["O", "2i", 0.4683, 0.2469, 0.5878]]}}, "notes_on_the_results": {"notes": ["Through its 6 O, Na shares a face with 1 Sr, edges with 1 Na and 2 Sr, and corners with 6 P. Through its 8 O, Sr shares a face with 1 Na, edges with 2 Na, 2 Sr and 1 P, and corners with 6 P. Through its 4 O, P1 shares corners with 3 Na, 2 Sr and 2 P (P–O–P 137 to 138°). Through its 4 O, P2 shares corners with 2 Na, 2 Sr and 2 P (P–O–P 126 to 137°). Through its 4 O, P3 shares an edge with 1 Sr, and corners with 1 Na, 2 Sr and 2 P (P–O–P 126 to 138°).", "The relaxed crystal is itself among the listed phases, one from the Materials Project, and the Materials Project or the COD lists a sample in its space group.", "No moments survive from a start with parallel spins.", "The band gap is indirect, from a point near k = (0.11, −0.1, 0.35) to Γ. The least direct gap lies at Γ. Here k is in the reciprocal axes of the conventional cell."]}, "run_times": {"relaxation_and_ground_state": ["The learned potential PET-MAD, first guess at the structure, which DFT may not use (28 atoms): 17 s on 4 vCPUs (AMD EPYC).", "r²SCAN single point, 2 runs (28 atoms): 14 s (36 k-points, spin-polarised) and 16 s (120 k-points) on 16 vCPUs (AMD EPYC).", "r²SCAN relaxation (28 atoms, 36 k-points, 8 steps): 14 s on 16 vCPUs (AMD EPYC).", "r²SCAN single point with band energies, 2 runs (28 atoms, 36 k-points): 15 s (bands at 22 k-points) and 20 s (bands at 105 k-points) on 16 vCPUs (AMD EPYC).", "Together these used 22 vCPU-minutes."]}}